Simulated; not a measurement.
{"formula": "Ba2La2MgTi3O12", "space_group": "R-3m", "property": "effective masses", "method": {"name": "r²SCAN without spin–orbit coupling or phonons, as the bare bands' conductivity masses, averaged over each edge's carriers at 300 K", "program": "The DFT code and BoltzTraP2 26.3.1", "known_error": "In our tests against HSE06 with spin–orbit coupling, r²SCAN's mean masses were 8% off for the electrons of 12 semiconductors and 13% off for the holes of nine, which were mostly too light."}, "notes": ["A carrier's mass is the harmonic mean over directions.", "The distance to the next band is the least at one k-point, among the states within 0.1 eV of the edge.", "The remaining notes are on the crystal's structure and ground state.", "The gap in r²SCAN is typically 20 to 30% too narrow, by our tests."], "structure": {"cell": {"a": 5.631, "c": 27.176}, "sites": [["Ba", "6c", 0, 0, 0.1244], ["La", "6c", 0, 0, 0.3739], ["Mg", "3a", 0, 0, 0], ["Ti", "3b", 0, 0, 0.5], ["Ti", "6c", 0, 0, 0.2526], ["O", "18h", 0.158, 0.842, 0.7068], ["O", "18h", 0.1618, 0.8382, 0.4565]], "relaxed_in": "r²SCAN", "starting_structure": "a calculated one from the Materials Project"}, "values": {"electron_mass_mₑ": 1.3, "electron_masses_by_direction_mₑ": {"in the ab plane": 1.2, "along c": 1.6}, "electron_density_of_states_mass_mₑ": 4.1, "effective_density_of_conduction_states_at_300_K_per_cm3": 2.1e+20, "conduction_bottom_at": "Γ", "distance_to_the_next_conduction_band_eV": 0.0, "hole_mass_mₑ": 1.9, "hole_masses_by_direction_mₑ": {"in the ab plane": 1.8, "along c": 2.0}, "hole_density_of_states_mass_mₑ": 2.5, "effective_density_of_valence_states_at_300_K_per_cm3": 9.9e+19, "valence_top_at": "Γ", "distance_to_the_next_valence_band_eV": 0.02}, "ground_state": {"method": "r²SCAN", "program": "dft", "energy_above_hull_meV_per_atom": 23, "magnetic_order": "none"}, "notes_on_the_results": {"notes": ["The remaining notes are on the crystal's structure and ground state.", "Another structure of this formula, one from the Materials Project in space group P-1, lies 14 meV per atom below the crystal."]}, "run_times": {"this_property": ["r²SCAN single point with band energies, 2 runs (20 atoms, 32 k-points): 12 s (bands at 34 k-points) and 15 s (bands at 32 k-points) on 4 vCPUs (AMD EPYC).", "r²SCAN single point with band energies, 4 runs (20 atoms, 32 k-points): from 13 s (bands at 187 k-points) to 29 s (bands at 320 k-points) on 16 vCPUs (AMD EPYC), summing to 83 s.", "BoltzTraP2, band interpolation and Boltzmann transport (20 atoms, 9 bands, 485 irreducible k-points): 18 s on 4 vCPUs (AMD EPYC).", "Together these used 25 vCPU-minutes."]}}